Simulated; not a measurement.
{"formula": "Na3Sb", "space_group": "P6_3/mmc", "property": "relaxed structure and ground state", "method": {"name": "optB86b-vdW", "program": "VASP 6.6.1", "in_general": "The crystal is relaxed with density functional theory in VASP, a plane-wave PAW code, using optB86b-vdW, a nonlocal van der Waals functional, with spin. DFT starts from a learned potential's guess (PET-MAD or PET-OMat) where that lies near the starting structure, and from the starting structure too where the guess goes far. A few collinear magnetic orders are tried wherever a moment survives, and the relaxation keeps the starting symmetry unless such an order lowers it. All this is at 0 K, for perfectly ordered crystals, without zero-point energy, spin–orbit coupling or a Hubbard U. VASP gives the energies, forces and stresses, and our own optimiser moves the atoms and the cell, with the stress corrected for the finite cutoff."}, "structure": {"cell": {"a": 5.327, "c": 9.465}, "sites": [["Na", "2b", 0, 0, 0.25], ["Na", "4f", "1/3", "2/3", 0.5826], ["Sb", "2c", "1/3", "2/3", 0.25]], "relaxed_in": "optB86b-vdW", "starting_structure": "a measured one from the Crystallography Open Database", "before_relaxation": {"space_group": "P6_3/mmc", "cell": {"a": 5.355, "c": 9.496}, "sites": [["Na", "2b", 0, 0, 0.25], ["Na", "4f", "1/3", "2/3", 0.583], ["Sb", "2c", "1/3", "2/3", 0.25]]}}, "values": {"volume_Å3_per_atom": 29.08, "density_g_per_cm3": 2.72, "formation_energy_eV_per_atom": -0.46, "band_gap_eV": 0.47, "least_direct_gap_eV": 0.47, "magnetic_order": "none"}, "measured": ["Measured at an unlisted temperature: a = 5.355 Å and c = 9.496 Å (Zeitschrift für Physikalische Chemie, Abteilung B: Chemie der Elementarprozesse, Aufbau der Materie 37, 323, 1937; COD 1010292). Cells that old were often given in kX units, and so may be 0.2% too short. The relaxed volume is 1.4% smaller. In the measured cell, the relaxed fractional coordinates put every atom within 0.01 Å of its measured place."], "notes_on_the_results": {"notes": ["Relaxed Na₃Sb: space group P6_3/mmc, 8 atoms in the primitive cell, 29.08 Å³ per atom, 2.72 g/cm³", "Neighbours: Na1 has 3 Sb at 3.08 Å and 6 Na at 3.46 Å. Na2 has 4 Sb (1 at 3.15 and 3 at 3.46 Å) and 7 Na (1 at 3.17, 3 at 3.45 and 3 at 3.46 Å). Sb has 11 Na (3 at 3.08, 2 at 3.15 and 6 at 3.46 Å).", "Formation energy: −0.460 eV per atom, from bcc Na (space group Im-3m) and rhombohedral Sb (space group R-3m).", "Magnetism: no moments survive from a start with parallel spins.", "Band gap (optB86b-vdW): 0.47 eV, direct, at Γ."]}, "run_times": {"this_calculation": ["VASP, optB86b-vdW single point, 2 runs (8 atoms): 39 s (32 k-points, spin-polarised, light settings) and 57 s (144 k-points) on 16 vCPUs.", "The learned potential PET-OMat, finite-difference Hessian to precondition DFT's relaxation (8 atoms): 13 s on 4 vCPUs (AMD EPYC).", "VASP, optB86b-vdW relaxation (8 atoms, 75 k-points, 3 steps): 87 s on 16 vCPUs (AMD EPYC).", "VASP, optB86b-vdW single point with band energies (8 atoms, 144 k-points, bands at 67 k-points): 1.9 min on 16 vCPUs (Intel Xeon).", "Together these used 80 vCPU-minutes."]}}